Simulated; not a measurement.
{"formula": "MoS2", "space_group": "P6_3/mmc", "property": "effective masses", "method": {"name": "r²SCAN+rVV10 without spin–orbit coupling or phonons, as the bare bands' conductivity masses, averaged over each edge's carriers at 300 K", "program": "The DFT code and BoltzTraP2 26.3.1", "known_error": "In our tests against HSE06 with spin–orbit coupling, r²SCAN's mean masses were 8% off for the electrons of 12 semiconductors and 13% off for the holes of nine, which were mostly too light."}, "notes": ["A carrier's mass is the harmonic mean over directions.", "The distance to the next band is the least at one k-point, among the states within 0.1 eV of the edge.", "Coordinates of k are in the reciprocal axes of the conventional cell."], "caution": "Some of these results are doubtful; see the notes after them.", "values": {"electron_mass_mₑ": 0.68, "electron_masses_by_direction_mₑ": {"in the ab plane": 0.66, "along c": 0.72}, "electron_density_of_states_mass_mₑ": 2.4, "effective_density_of_conduction_states_at_300_K_per_cm3": 9.5e+19, "conduction_bottom_at": "near k = (0.18, 0.18, 0)", "distance_to_the_next_conduction_band_eV": 0.0, "hole_mass_mₑ": 0.75, "hole_masses_by_direction_mₑ": {"in the ab plane": 0.7, "along c": 0.88}, "hole_density_of_states_mass_mₑ": 0.76, "effective_density_of_valence_states_at_300_K_per_cm3": 1.7e+19, "valence_top_at": "Γ", "distance_to_the_next_valence_band_eV": 0.53}, "measured": ["Measured on MoS2 (P63/mmc): electron mass 0.85 m_e (approximate, electron-doped surface layer, density of order 1e13 cm-2, ARPES).", "Measured: hole mass 0.8 m_e (2H, in the basal plane, 20 K, ARPES)."], "structure": {"cell": {"a": 3.173, "c": 12.435}, "sites": [["Mo", "2c", "1/3", "2/3", 0.25], ["S", "4f", "1/3", "2/3", 0.6249]], "relaxed_in": "r²SCAN+rVV10", "starting_structure": "a measured one from the Crystallography Open Database"}, "ground_state": {"method": "r²SCAN+rVV10", "program": "dft", "energy_above_hull_meV_per_atom": 0, "magnetic_order": "none"}, "notes_on_the_results": {"notes": ["HSE06 puts the conduction bottom at K, so the electrons' masses may differ from these.", "The remaining notes are on the crystal's structure and ground state.", "At its size, the gap in r²SCAN+rVV10 is typically 20 to 40% too narrow, by our tests, and can be under half the real one."]}, "run_times": {"this_property": ["r²SCAN+rVV10 single point with band energies, 4 runs (6 atoms, 98 k-points): from 6 s (bands at 20 k-points) to 16 s (bands at 208 k-points) on 4 vCPUs (Intel Xeon), summing to 45 s.", "r²SCAN+rVV10 single point with band energies, 2 runs (6 atoms, 98 k-points, bands at 320 k-points): 5 to 6 s each on 16 vCPUs (AMD EPYC).", "BoltzTraP2, band interpolation and Boltzmann transport (6 atoms, 4 bands, 485 irreducible k-points): 65 s on 4 vCPUs (AMD EPYC).", "Together these used 10 vCPU-minutes."]}}